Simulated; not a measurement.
{"formula": "LaNiZnAl", "space_group": "R3m", "property": "Bader charges", "method": {"name": "r²SCAN, with Bader's analysis of the density", "program": "our DFT code", "known_error": "In our tests on over 100 crystals, our DFT code's and VASP's mean charges of an element differed by 0.01 e in the median, and by about 0.3 e at most, in perchlorates, where our DFT code's match a calculation with all the electrons."}, "notes": ["A Bader charge is not an oxidation state: in a salt it's usually smaller, and in an alloy it also counts how the atoms share the space.", "Our own script averages the atoms' charges, and gives any maximum of the density on a bond between two like atoms of a non-metal or metalloid to those atoms.", "Electrons between the atoms, as in an electride, count as an atom's unless the density has a maximum there."], "structure": {"cell": {"a": 4.275, "c": 15.213}, "sites": [["La", "3a", 0, 0, 0], ["Ni", "3a", 0, 0, 0.1839], ["Zn", "3a", 0, 0, 0.799], ["Al", "3a", 0, 0, 0.5169]], "relaxed_in": "r²SCAN", "starting_structure": "a calculated one from the Alexandria database"}, "values": {"mean_charges_e": {"La": 1.35, "Ni": -1.57, "Zn": -0.8, "Al": 1.02}, "mean_basin_volumes_Å3": {"La": 24.8, "Ni": 21.7, "Zn": 20.4, "Al": 13.4}}, "ground_state": {"method": "r²SCAN", "program": "our DFT code", "energy_above_hull_meV_per_atom": 80, "magnetic_order": "none"}, "run_times": {"this_property": ["Our DFT code, r²SCAN single point with Bader charges (4 atoms, 3,125 k-points): 22 s on 4 vCPUs (AMD EPYC)."]}}